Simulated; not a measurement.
{"series": "Ions by the loss of X from Al(OH2)X, in the gas", "what_changes": "the ligand X", "about": "These values are gathered from the members' own records, and the series may have further members that aren't given here. A pair of members is compared in the methods that have both. The methods disagree on it if two put it in opposite orders, each by more than any stated margin, and it's otherwise too close to tell if one is within that margin. Signs are counted likewise. A percentage is null where the mean size is within the margin. Agreement between methods doesn't show that they're right.", "quantities": [{"quantity": "the threshold at 0 K of dissociative attachment, with the electron on what is lost, in eV", "methods_and_checks": ["A threshold is the least energy that an electron has to bring for the parts at rest, with no barrier or resonance calculated, and a negative one means that the step gives out energy. Single points in PySCF, in a triple-zeta basis with diffuse functions (quadruple zeta for CCSD(T)), on ωB97X-D3(BJ) structures, with a shared spin–orbit shift and, unless the value is vertical, zero-point energy. A member may never have been made. Each ion has the lowest form that any start reached. Other isomers weren't searched for, and may lie lower. Thresholds of attachment aren't checked against measurements."], "members": [{"member": "e⁻ + AlH(OH2) → Al(OH2) + H⁻ (X = H)", "note": "AlH(OH2) keeps 1 imaginary mode, of up to 111i cm⁻¹, which pushing the atoms that way didn't remove. Al(OH2) keeps 1 imaginary mode, of up to 121i cm⁻¹, which pushing the atoms that way didn't remove.", "ωB97M-V": 2.41, "PBE0-D3(BJ)": 2.33, "r²SCAN-D4": 2.3, "B2GP-PLYP-D3(BJ)": 2.5, "CCSD(T)": 2.39}, {"member": "e⁻ + AlMe(OH2) → Al(OH2) + CH3⁻ (X = Me)", "note": "Al(OH2) keeps 1 imaginary mode, of up to 121i cm⁻¹, which pushing the atoms that way didn't remove.", "ωB97M-V": 3.04, "PBE0-D3(BJ)": 2.95, "r²SCAN-D4": 2.91, "B2GP-PLYP-D3(BJ)": 2.98, "CCSD(T)": 2.95}, {"member": "e⁻ + AlCl(OH2) → Al(OH2) + Cl⁻ (X = Cl)", "note": "Al(OH2) keeps 1 imaginary mode, of up to 121i cm⁻¹, which pushing the atoms that way didn't remove.", "ωB97M-V": 1.72, "PBE0-D3(BJ)": 1.55, "r²SCAN-D4": 1.55, "B2GP-PLYP-D3(BJ)": 1.62, "CCSD(T)": 1.61}], "agreement": {"margin": 0.05, "all methods": {"on_each_member's_sign": {"agree": 3, "disagree": 0}, "on_each_pair's_order": {"agree": 3, "disagree": 0}}, "PBE0-D3(BJ) against ωB97M-V": {"on_each_member's_sign": {"agree": 3, "disagree": 0}, "on_each_pair's_order": {"agree": 3, "disagree": 0}, "mean_difference": -0.113, "mean_absolute_difference_as_percent_of_the_mean_size": 4.7, "mean_absolute_difference_in_changes_between_members_as_percent_of_their_mean_size": 6.8}, "r²SCAN-D4 against ωB97M-V": {"on_each_member's_sign": {"agree": 3, "disagree": 0}, "on_each_pair's_order": {"agree": 3, "disagree": 0}, "mean_difference": -0.137, "mean_absolute_difference_as_percent_of_the_mean_size": 5.7, "mean_absolute_difference_in_changes_between_members_as_percent_of_their_mean_size": 4.5}, "B2GP-PLYP-D3(BJ) against ωB97M-V": {"on_each_member's_sign": {"agree": 3, "disagree": 0}, "on_each_pair's_order": {"agree": 3, "disagree": 0}, "mean_difference": -0.0233, "mean_absolute_difference_as_percent_of_the_mean_size": 3.5, "mean_absolute_difference_in_changes_between_members_as_percent_of_their_mean_size": 14.4}, "CCSD(T) against ωB97M-V": {"on_each_member's_sign": {"agree": 3, "disagree": 0}, "on_each_pair's_order": {"agree": 3, "disagree": 0}, "mean_difference": -0.0733, "mean_absolute_difference_as_percent_of_the_mean_size": 3.1, "mean_absolute_difference_in_changes_between_members_as_percent_of_their_mean_size": 6.8}}}, {"quantity": "the threshold at 0 K of dissociative ionisation, in eV", "methods_and_checks": ["A threshold is the least energy that an electron has to bring for the parts at rest, with no barrier or resonance calculated, and a negative one means that the step gives out energy. Single points in PySCF, in a triple-zeta basis with diffuse functions (quadruple zeta for CCSD(T)), on ωB97X-D3(BJ) structures, with a shared spin–orbit shift and, unless the value is vertical, zero-point energy. A member may never have been made. Each ion has the lowest form that any start reached. Other isomers weren't searched for, and may lie lower. The check that follows covers only the members that are marked as within it. On 16 measured thresholds of dissociative ionisation (of halomethanes, three hydrides and three carbonyls), ωB97M-V is off by a mean of 0.25 eV (2.1%), which passes the limit of 3% that was set beforehand, as do its trends."], "members": [{"member": "e⁻ + AlH(OH2) → Al(OH2)⁺ + H + 2 e⁻ (X = H)", "note": "AlH(OH2) keeps 1 imaginary mode, of up to 111i cm⁻¹, which pushing the atoms that way didn't remove.", "ωB97M-V": 7.99, "PBE0-D3(BJ)": 8.11, "r²SCAN-D4": 8.23, "B2GP-PLYP-D3(BJ)": 8.01, "CCSD(T)": 8.2}, {"member": "e⁻ + AlMe(OH2) → Al(OH2)⁺ + CH3 + 2 e⁻ (X = Me)", "ωB97M-V": 7.91, "PBE0-D3(BJ)": 8.07, "r²SCAN-D4": 8.03, "B2GP-PLYP-D3(BJ)": 7.93, "CCSD(T)": 8.09}, {"member": "e⁻ + AlCl(OH2) → Al(OH2)⁺ + Cl + 2 e⁻ (X = Cl)", "ωB97M-V": 10.12, "PBE0-D3(BJ)": 10.26, "r²SCAN-D4": 10.37, "B2GP-PLYP-D3(BJ)": 10.14, "CCSD(T)": 10.22}], "agreement": {"margin": 0.05, "all methods": {"on_each_member's_sign": {"agree": 3, "disagree": 0}, "on_each_pair's_order": {"agree": 2, "disagree": 0, "too_close_to_tell": 1}}, "PBE0-D3(BJ) against ωB97M-V": {"on_each_member's_sign": {"agree": 3, "disagree": 0}, "on_each_pair's_order": {"agree": 2, "disagree": 0, "too_close_to_tell": 1}, "mean_difference": 0.14, "mean_absolute_difference_as_percent_of_the_mean_size": 1.6, "mean_absolute_difference_in_changes_between_members_as_percent_of_their_mean_size": 1.8}, "r²SCAN-D4 against ωB97M-V": {"on_each_member's_sign": {"agree": 3, "disagree": 0}, "on_each_pair's_order": {"agree": 3, "disagree": 0}, "mean_difference": 0.203, "mean_absolute_difference_as_percent_of_the_mean_size": 2.3, "mean_absolute_difference_in_changes_between_members_as_percent_of_their_mean_size": 5.9}, "B2GP-PLYP-D3(BJ) against ωB97M-V": {"on_each_member's_sign": {"agree": 3, "disagree": 0}, "on_each_pair's_order": {"agree": 3, "disagree": 0}, "mean_difference": 0.02, "mean_absolute_difference_as_percent_of_the_mean_size": 0.2, "mean_absolute_difference_in_changes_between_members_as_percent_of_their_mean_size": 0.0}, "CCSD(T) against ωB97M-V": {"on_each_member's_sign": {"agree": 3, "disagree": 0}, "on_each_pair's_order": {"agree": 3, "disagree": 0}, "mean_difference": 0.163, "mean_absolute_difference_as_percent_of_the_mean_size": 1.9, "mean_absolute_difference_in_changes_between_members_as_percent_of_their_mean_size": 5.0}}}, {"quantity": "the threshold at 0 K of dissociative attachment, with the electron on what remains, in eV", "methods_and_checks": ["A threshold is the least energy that an electron has to bring for the parts at rest, with no barrier or resonance calculated, and a negative one means that the step gives out energy. Single points in PySCF, in a triple-zeta basis with diffuse functions (quadruple zeta for CCSD(T)), on ωB97X-D3(BJ) structures, with a shared spin–orbit shift and, unless the value is vertical, zero-point energy. A member may never have been made. Each ion has the lowest form that any start reached. Other isomers weren't searched for, and may lie lower. Thresholds of attachment aren't checked against measurements."], "members": [{"member": "e⁻ + AlH(OH2) → Al(OH2)⁻ (rearranged) + H (X = H)", "note": "Al(OH2)⁻ has 1 stretched or broken O–H bond (2.64 Å) and 1 new Al–H contact at a bonding distance (1.70 Å). So this value isn't comparable with an intact ion's. AlH(OH2) keeps 1 imaginary mode, of up to 111i cm⁻¹, which pushing the atoms that way didn't remove.", "ωB97M-V": 0.36, "PBE0-D3(BJ)": 0.26, "r²SCAN-D4": 0.14, "B2GP-PLYP-D3(BJ)": 0.25, "CCSD(T)": 0.27}, {"member": "e⁻ + AlMe(OH2) → Al(OH2)⁻ (rearranged) + CH3 (X = Me)", "note": "Al(OH2)⁻ has 1 stretched or broken O–H bond (2.64 Å) and 1 new Al–H contact at a bonding distance (1.70 Å). So this value isn't comparable with an intact ion's.", "ωB97M-V": 0.29, "PBE0-D3(BJ)": 0.22, "r²SCAN-D4": -0.06, "B2GP-PLYP-D3(BJ)": 0.17, "CCSD(T)": 0.16}, {"member": "e⁻ + AlCl(OH2) → Al(OH2)⁻ (rearranged) + Cl (X = Cl)", "note": "Al(OH2)⁻ has 1 stretched or broken O–H bond (2.64 Å) and 1 new Al–H contact at a bonding distance (1.70 Å). So this value isn't comparable with an intact ion's.", "ωB97M-V": 2.5, "PBE0-D3(BJ)": 2.41, "r²SCAN-D4": 2.28, "B2GP-PLYP-D3(BJ)": 2.37, "CCSD(T)": 2.29}], "agreement": {"margin": 0.05, "all methods": {"on_each_member's_sign": {"agree": 2, "disagree": 1}, "on_each_pair's_order": {"agree": 2, "disagree": 0, "too_close_to_tell": 1}}, "PBE0-D3(BJ) against ωB97M-V": {"on_each_member's_sign": {"agree": 3, "disagree": 0}, "on_each_pair's_order": {"agree": 2, "disagree": 0, "too_close_to_tell": 1}, "mean_difference": -0.0867, "mean_absolute_difference_as_percent_of_the_mean_size": 8.3, "mean_absolute_difference_in_changes_between_members_as_percent_of_their_mean_size": 1.4}, "r²SCAN-D4 against ωB97M-V": {"on_each_member's_sign": {"agree": 2, "disagree": 1}, "on_each_pair's_order": {"agree": 3, "disagree": 0}, "mean_difference": -0.263, "mean_absolute_difference_as_percent_of_the_mean_size": 25.1, "mean_absolute_difference_in_changes_between_members_as_percent_of_their_mean_size": 5.9}, "B2GP-PLYP-D3(BJ) against ωB97M-V": {"on_each_member's_sign": {"agree": 3, "disagree": 0}, "on_each_pair's_order": {"agree": 3, "disagree": 0}, "mean_difference": -0.12, "mean_absolute_difference_as_percent_of_the_mean_size": 11.4, "mean_absolute_difference_in_changes_between_members_as_percent_of_their_mean_size": 0.9}, "CCSD(T) against ωB97M-V": {"on_each_member's_sign": {"agree": 3, "disagree": 0}, "on_each_pair's_order": {"agree": 3, "disagree": 0}, "mean_difference": -0.143, "mean_absolute_difference_as_percent_of_the_mean_size": 13.7, "mean_absolute_difference_in_changes_between_members_as_percent_of_their_mean_size": 5.4}}}]}